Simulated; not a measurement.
{"step": "Si–H → bare Si + H on a nearby anion, in a cell of charge +1", "site": "a dangling bond on Si, backed by two Ge and one Si", "place": "0.6 Å into the Si₀.₇₅Ge₀.₂₅ from interface 4, the lower (001) face of Si₀.₇₅Ge₀.₂₅ under SiO₂", "stack": "HfO₂/SiO₂ on Si₀.₇₅Ge₀.₂₅(001)", "series": ["H that leaves one passivated site, to end on a nearby anion (at H116, a dangling bond on Si, backed by two Ge and one Si) in a stack of HfO₂/SiO₂ on Si₀.₇₅Ge₀.₂₅(001), by the charge", "the step X–H → bare X + H on a nearby anion, in a cell of charge +1 (X is the site's own atom), at the dangling bonds in a stack of HfO₂/SiO₂ on Si₀.₇₅Ge₀.₂₅(001)"], "model": "The clean cell has 289 atoms and is 10.9 × 10.9 Å in the plane. It repeats 16 Å of Si₀.₇₅Ge₀.₂₅, 6 Å of amorphous SiO₂, 10 Å of amorphous HfO₂ and 6 Å of amorphous SiO₂, with no vacuum. The cell is a periodic stack of 16 Å of Si₀.₇₅Ge₀.₂₅(001), at Si's r²SCAN lattice in the plane, and 10 Å of amorphous HfO₂, of about 9.5 g/cm³, with 6 Å of amorphous SiO₂ between them on each side. The alloy is ordered, and its outermost plane on each face is all Si. The channel's two faces have 24 Si–O and 4 Si–H bonds, and 2 Si–Si between their own atoms. The film has just enough oxygen to close every shell. The learned potentials NEP89 and PET-MAD melted the film and cooled it over about 160 ps, with restraints that kept the faces' chosen bonds, the layers and a small dipole, and kept it from crystallising. It was chosen from several such quenches for a clean gap and a weak field in the channel, in r²SCAN, as HfO₂/SiO₂ on Si(001), whose elements were then changed. r²SCAN made and undid 12 defects in it, to let it settle, and relaxed its atoms and its period. A real interface has many local structures, and this is only one model.", "method": "Plane-wave PAW DFT in our DFT code, with waves that fade out about a cutoff of 510 eV and end at 561, the one k-point (¼, ¼, ¼) and 0.01 eV of Gaussian smearing. A model of springs sketched routes for this step, with its possible partners and the sides from which they meet. A learned potential followed those, and proposed 4 routes. The meta-GGA r²SCAN took a single point at each one's top, and relaxed the ends of each, with all atoms free in a fixed lattice. It ran a climbing-image nudged elastic band of five inner images on 1 of them. The values in the screened hybrid HSE06 and the double range-separated hybrid HISS are single points on r²SCAN's structures. A charge's periodic images are removed by this study's own solution of Komsa and Pasquarello's model for layered dielectrics. A band edge is the bulk's in the same functional, lined up by the potential in its layer. Every functional's start, top and end were solved with a search for lower electronic states. This is one step at one site of one model, and another mechanism can be lower. The energies have no vibrations, tunnelling or temperature.", "known_errors": "Against 10 measured activation energies of H₂'s reaction with dangling bonds and of the H's loss, with zero-point terms, HSE06 was 0.35 eV off on average (16% of their size). That missed our marks, but beat predicting no change between like cases. The others' mean misses were: HISS 0.36 eV (17%), r²SCAN 0.39 eV (18%). At the Si and Ge of a channel, its barriers counted from H₂ in the gas were on average 0.33 eV too low (21%), and its energies to free an H atom 0.48 eV too high (18%). Some of the measured barriers count from H₂ dissolved in the oxide, which could move that first error by 0.1 eV (6%) either way. Those are all in Si, SiGe, SiC or SiO₂, and no other material's, passivant's or step's energy was checked. This stack's HSE06 barrier for holes from amorphous HfO₂ into amorphous SiO₂, as a mean over its interfaces, is 0.54 eV (53%) under the median of 2 laboratories' measurements. In 162 cases drawn at random, a wider search from another seed found a top over 0.1 eV lower in r²SCAN for 11, by up to 1.05 eV (65% of its barrier). In 124 cases, VASP's r²SCAN barrier on the same structures differed by 0.01 eV on average (0.9%).", "notes": ["The hybrids' values are single points on r²SCAN's path.", "In r²SCAN another route's end, with the products placed otherwise, lies 0.28 eV under this one's, so the barrier from there is that much higher.", "In HSE06, HISS and r²SCAN the start has a hole in the stack's own bands, or on atoms further from the site. Its energy then may depend on this thin cell, so no barrier or reaction energy uses it.", "In HSE06, HISS and r²SCAN the top has a hole in the stack's own bands, or on atoms further from the site. Its energy then may depend on this thin cell, so no barrier or reaction energy uses it."], "conventions": "The reaction energy is the end's less the start's. Each is this route's own local minimum, with the reactants or the products side by side, and their lowest form can lie well under it. Atoms keep their numbers in the clean stack, but for added ones and the site's own H, which follow those, and z runs across the layers. Each near atom is given in one periodic image, so a bond may cross the cell's edge. An IAO charge is an atom's charge in our DFT code's intrinsic atomic orbitals. This thin cell's gap is wider than the bulk's, so it can hold a carrier on atoms that it would leave in a thick layer.", "bonds_in_r²SCAN": {"broken": ["Si6–H290"], "formed": ["O180–H290"]}, "eV over the neutral passivated site alone and a hole at the valence edge of Si₀.₇₅Ge₀.₂₅": {"end": {"HSE06": 1.57, "HISS": 1.5, "r²SCAN": 1.86}}, "paths": {"r²SCAN": {"distance_along_it_angstrom": [0.0, 0.75, 1.57, 2.4, 3.07, 3.72, 4.3], "uncorrected_energy_eV": [0.0, 0.23, 1.86, 2.14, 2.01, 1.81, 1.57], "lengths_angstrom": {"Si6–H290": [1.47, 1.49, 2.01, 2.78, 3.48, 3.97, 4.13], "O180–H290": [3.77, 3.45, 3.02, 2.23, 1.68, 1.36, 1.0], "O213–H290": [2.54, 2.1, 1.2, 0.99, 1.02, 1.12, 1.69]}}}, "hydrogen's_vibrations_in_r²SCAN": {"moving_atoms_with_all_others_held": ["H290"], "harmonic_modes_per_cm": {"start": [580, 615, 2259], "top": ["423i", 1248, 3221], "end": [676, 1305, 2982]}, "zero_point_energy_to_add_eV": {"barrier": {"H": 0.063, "D": 0.045}, "reverse_barrier": {"H": -0.031, "D": -0.022}, "reaction_energy": {"H": 0.094, "D": 0.066}}}, "electrons_in_HSE06": {"gap of Si₀.₇₅Ge₀.₂₅, eV": 0.91, "start": {"iao_charges": {"H290": -0.07, "Si6": 0.13, "O213": -0.92}, "hirshfeld_spins": {"Ge17": 0.02, "Si27": 0.02, "Ge23": 0.02, "Si29": 0.02}}, "top": {"iao_charges": {"H290": 0.42, "Si6": -0.33, "O213": -0.75}, "hirshfeld_spins": {"Si6": 0.03, "Si27": 0.03, "Si1": 0.03, "Ge17": 0.03}}, "end": {"iao_charges": {"H290": 0.41, "Si6": -0.03, "O213": -0.91}, "hirshfeld_spins": {"Si6": 0.54}, "localised orbitals over the valence edge of Si₀.₇₅Ge₀.₂₅": [{"eV": 0.7, "spin": "down", "filling": 0.0, "largest_shares": {"Si6": 0.4, "Si5": 0.07}}]}}, "ends_in_r²SCAN": {"start": [{"atom": "H290", "bonds_angstrom": {"Si6": 1.473}}, {"atom": "Si6", "bonds_angstrom": {"H290": 1.473, "Ge16": 2.362, "Ge9": 2.367, "Si5": 2.416}, "bond_angles_degrees": [104.1, 105.4, 108.7, 108.8, 111.1, 117.6]}, {"atom": "O213", "bonds_angstrom": {"Si131": 1.614, "Si257": 1.633}, "bond_angles_degrees": [146.0]}], "end": [{"atom": "H290", "bonds_angstrom": {"O180": 1.0}}, {"atom": "Si6", "bonds_angstrom": {"Ge16": 2.363, "Ge9": 2.365, "Si5": 2.397}, "bond_angles_degrees": [103.6, 106.2, 109.3]}, {"atom": "O213", "bonds_angstrom": {"Si131": 1.652, "Si257": 1.679}, "bond_angles_degrees": [138.5]}]}, "near_atoms_in_r²SCAN_angstrom": {"start": {"H290": [0.33, -1.48, 1.11], "O213": [-0.77, -0.23, -0.81], "O180": [1.41, 1.83, -0.33], "Si131": [-0.43, -1.71, -1.36], "Si257": [-1.92, 0.92, -0.63], "O177": [-1.15, 2.33, -0.82], "O276": [1.09, -2.25, -1.01], "Si6": [-0.19, -1.94, 2.41], "O117": [-2.53, 0.84, 0.88], "Si154": [0.35, 2.99, -0.72], "O161": [-1.62, -2.64, -0.8], "Si203": [2.92, 1.3, -0.64], "O157": [2.91, 0.04, -1.65], "O258": [-0.65, -1.56, -3.02], "O113": [3.33, 0.72, 0.83], "O186": [0.82, 0.67, -3.45], "O223": [-3.23, 0.7, -1.57], "Ge16": [-1.03, -0.12, 3.67], "Si243": [2.43, -3.17, -0.65], "Si222": [0.17, -0.64, -4.12], "O171": [0.8, 3.58, -2.14], "Si5": [-1.83, -3.71, 2.41], "O111": [2.33, -3.86, 0.82], "Ge9": [1.61, -2.75, 3.71], "Si21": [-2.42, -1.42, 5.07]}, "top, those over 0.1 Å from the start": {"H290": [0.0, 0.0, 0.0], "O213": [-0.68, -0.2, -0.69], "O180": [1.34, 1.75, -0.34], "Si131": [-0.4, -1.81, -1.31], "Si257": [-2.0, 1.01, -0.59], "Si6": [-0.11, -1.83, 2.09], "O161": [-1.71, -2.57, -0.82], "O258": [-0.64, -1.5, -2.91], "Si5": [-1.74, -3.6, 2.4], "O111": [2.39, -3.95, 0.83], "Ge9": [1.55, -2.68, 3.62]}, "end, those over 0.1 Å from the start": {"H290": [0.67, 0.81, -0.52], "O213": [-0.7, -0.16, -0.71], "O180": [1.25, 1.63, -0.49], "O276": [1.08, -2.23, -0.86], "Si154": [0.26, 3.04, -0.75], "O161": [-1.67, -2.55, -0.75], "O258": [-0.61, -1.53, -2.91], "O113": [3.19, 0.76, 0.86], "O111": [2.38, -3.95, 0.82]}}, "other_routes_in_r²SCAN": ["Its end relaxed to the start's bonds, or most of the way."], "run_times": ["r²SCAN relaxation in our DFT code (289 atoms): 197 s on 16 vCPUs (AMD EPYC).", "r²SCAN single point with a search for lower states in our DFT code, 4 runs (289 atoms): 224 to 586 s each on 32 vCPUs (AMD EPYC).", "sketches of the reaction's routes from a model of springs: 5 s on 2 vCPUs (AMD EPYC).", "searches for saddles and their ends with a learned potential, and not DFT (289 atoms): 19 s on one shared H100.", "r²SCAN single point in our DFT code, 4 runs (289 atoms): 104 to 220 s each on 32 vCPUs (AMD EPYC, Intel Xeon).", "r²SCAN relaxation of a reaction's end in our DFT code, 8 runs (289 atoms): 165 to 521 s each on 32 vCPUs (AMD EPYC, AMD EPYC 9755, Intel Xeon).", "r²SCAN elastic band in our DFT code (289 atoms): 3,441 s on 32 vCPUs (AMD EPYC).", "HSE06 single point with a search for lower states in our DFT code, 4 runs (289 atoms): 71 to 95 s each on one H100.", "HISS single point with a search for lower states in our DFT code, 4 runs (289 atoms): 85 to 122 s each on one H100.", "r²SCAN displacements of hydrogen in our DFT code, 3 runs (289 atoms): 313 to 1,241 s each on 32 vCPUs (AMD EPYC, Intel Xeon)."]}